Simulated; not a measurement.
{"formula": "KEuPS4", "space_group": "Pnma", "property": "a calculation that gave no result", "of": {"calculation": "magnetocrystalline anisotropy", "settings": {"functional": "r2SCAN", "self-consistent": true}}, "method": {"name": "magnetocrystalline anisotropy, for the crystal as relaxed in r²SCAN+rVV10", "program": "dft"}, "notes": ["The remaining notes are on the crystal's structure and ground state.", "r²SCAN can make the volume of a compound of divalent Eu 5% too small.", "r²SCAN puts europium's filled 4f states too high, so the real gap may be much wider than r²SCAN's.", "r²SCAN+rVV10 can choose the wrong magnetic order, or give one to a crystal that really has none."], "caution": "The crystal's structure or ground state is in some doubt; see the notes after the results.", "structure": {"cell": {"a": 16.644, "b": 6.581, "c": 6.42}, "sites": [["K", "4c", 0.2115, 0.25, 0.0181], ["Eu", "4c", 0.4782, 0.25, 0.205], ["P", "4c", 0.4022, 0.25, 0.719], ["S", "4c", 0.0232, 0.25, 0.8465], ["S", "4c", 0.3319, 0.25, 0.4606], ["S", "8d", 0.1212, 0.5012, 0.4002]], "relaxed_in": "r²SCAN+rVV10", "starting_structure": "a measured one from the Crystallography Open Database"}, "ground_state": {"method": "r²SCAN+rVV10", "program": "dft", "energy_above_hull_meV_per_atom": 0, "magnetic_order": "ferromagnetic", "kind_of_order_is_decided_in_this_method": false}, "notes_on_the_results": {"notes": ["The anisotropy is not settled, since the spins' response to spin–orbit coupling comes out unstable. An unstable response may be the method's fault, or the calculated collinear order may be no minimum.", "The remaining notes are on the crystal's structure and ground state.", "The magnetic order is undecided, since the lowest states are too close to rank with confidence."]}, "run_times": {"this_calculation": ["r²SCAN single point with force-theorem magnetic anisotropy, stopped by an error, 3 runs (28 atoms, 24 k-points, spin-polarised): 2.1 to 3.9 min each on 16 vCPUs (AMD EPYC), summing to 8.5 min."]}}